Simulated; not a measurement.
{"material": "amorphous MgSrO₂ on monolayer WSe₂", "family": "amorphous insulators on monolayer channels", "design": {"channel": "WSe2", "host": "Sr", "guest": "Mg", "share": 0.5, "nitrogen": 0}, "what": "one periodic stack of amorphous MgSrO₂ and monolayer WSe₂, with two interfaces", "formula": "Mg34Sr34W12H8O72Se24", "method": "A stack is periodic, with one perfect trigonal prismatic sheet of 12 formula units between the two faces of a film of the insulator. The film was melted and quenched alone by the learned potential PET-MAD, with every mass set to 25 u, and four hydrogens on each face, which extra anions balance (two H₂O in an oxide). Restraints kept it within 21 Å, the anions apart, and each hydrogen on an anion near its face. That potential, with D3's dispersion, laid the sheet on the film and set the stack's height. Then r²SCAN+rVV10 relaxed its atoms for up to about eight steps at Γ, and r²SCAN at one other k-point lined up the sheet and the film's middle by the potentials at their atoms. The insulator's edges are medians over 6 cells of the glass alone, which PET-MAD quenched and r²SCAN relaxed. They are from PBE0 with 1/ε∞ of exact exchange, in one snapshot of PET-MAD's zero-point and 300 K vibrations. The sheet is cut from the 2H crystal, as r²SCAN+rVV10 relaxes that. Its edges are the free sheet's in HSE06, each moved as spin–orbit coupling moves r²SCAN's. The code is our DFT code, but for the crystal, the spin–orbit shifts and the glass's ε∞, which are VASP's.", "check_against_measurements": {"summary": "This method failed its check, against 20 barriers for holes by photoemission on MoS₂ and WS₂ of one or more layers. A change of insulator was 1.31 eV off (root mean square), where 0.5 was allowed and predicting no change gives 1.28. The values were 1.0 eV off, and the worst, one each of TiO₂ and ZnO, 2.5 eV. Three changes of channel on silica were 0.95 eV off, against 0.57. Six conduction edges by internal photoemission were from 0.4 eV too low to 1.4 eV too high. These figures are from before hydrogen was tethered to the anions in the melt. The channel's gap, which the barrier for electrons subtracts, is unchecked, as are the density, the permittivity and the bonds.", "properties": {}}, "caveats": ["The barriers rest on the dipoles of the film's faces, which the potential and the assumed amount of hydrogen set, and the standard errors leave that out. The potential feels no long-range field, and nothing keeps a film unpolarised. So a stack's barriers are for the film's middle, between faces whose own can differ by 2 eV. An insulator that is grown on a sheet may meet it quite differently, and its screening of the sheet's gap isn't included.", "A stack has a gap if r²SCAN gives it over 0.3 eV at its one k-point. The others are averaged in, and the mean is unsound if they are the majority.", "By our own rule, a cell is partly crystallised if its cations' strongest Bragg peak is over half a perfect crystal's. Glassy ones have 0.15 to 0.4 of it, and some lie between.", "The hybrid's gaps of these glasses can miss those of real films by about 2 eV either way. Silica's is 9.9 eV against a measured 8.9 (Afanas'ev and Stesmans, 2000).", "The quick quench leaves defects in some films, such as molecules of water, or silicon with under four anions."], "this_stack": {"electron_barrier_ev": 3.236, "hole_barrier_ev": -0.077, "r2scan_gap_at_one_k_point_ev": 0.189}, "mean_of_all_stacks": {"electron_barrier_ev": 2.59, "hole_barrier_ev": 0.567, "percent_with_a_gap": 87.5}, "partly_crystallised": false, "strongest_bragg_peak_of_the_cations": 0.141, "closest_pair_across_without_hydrogen": {"atoms": "Se–O", "angstrom": 2.73}, "hydrogens_on_no_anion": 0, "oxygens_with_two_or_more_hydrogens": 0, "quench_ps": 15.0, "structure_from_learned_potential": {"lattice_angstrom": [[11.424, 0.0, 0.0], [-5.712, 9.894, 0.0], [0.0, 0.0, 27.853]], "sites_fractional": [["W", 0.1581, 0.6793, 0.0676], ["Se", 0.8272, 0.3472, 0.0084], ["Se", 0.826, 0.3472, 0.1279], ["W", 0.3267, 0.0173, 0.0668], ["Se", 0.9927, 0.6801, 0.0076], ["Se", 0.9927, 0.6814, 0.1271], ["W", 0.1602, 0.1813, 0.0678], ["Se", 0.8257, 0.8476, 0.0076], ["Se", 0.8261, 0.847, 0.127], ["W", 0.3254, 0.5128, 0.0682], ["Se", 0.993, 0.1811, 0.0084], ["Se", 0.993, 0.1802, 0.1276], ["W", 0.495, 0.8491, 0.0677], ["Se", 0.1589, 0.5123, 0.0084], ["Se", 0.1597, 0.515, 0.1279], ["W", 0.4926, 0.3468, 0.0682], ["Se", 0.1592, 0.0149, 0.0073], ["Se", 0.1597, 0.0139, 0.1266], ["W", 0.6602, 0.6805, 0.0677], ["Se", 0.3272, 0.3477, 0.0086], ["Se", 0.326, 0.3469, 0.1281], ["W", 0.8255, 0.0139, 0.0678], ["Se", 0.4919, 0.6801, 0.0092], ["Se", 0.4932, 0.681, 0.1271], ["W", 0.6604, 0.1809, 0.0679], ["Se", 0.3267, 0.8479, 0.0093], ["Se", 0.3258, 0.8501, 0.1253], ["W", 0.8264, 0.5132, 0.0678], ["Se", 0.495, 0.1828, 0.0077], ["Se", 0.4929, 0.18, 0.1277], ["W", 0.9926, 0.8475, 0.067], ["Se", 0.6593, 0.5122, 0.0087], ["Se", 0.6596, 0.5139, 0.1276], ["W", 0.9925, 0.3475, 0.0683], ["Se", 0.6604, 0.0151, 0.0078], ["Se", 0.6593, 0.0138, 0.1279], ["Sr", 0.7844, 0.6252, 0.3668], ["O", 0.5501, 0.1519, 0.6421], ["Mg", 0.0649, 0.3065, 0.3607], ["Sr", 0.1511, 0.77, 0.2458], ["O", 0.647, 0.5092, 0.547], ["Mg", 0.4071, 0.1177, 0.593], ["O", 0.6525, 0.7652, 0.5313], ["Sr", 0.3855, 0.1269, 0.4622], ["Mg", 0.8949, 0.383, 0.4388], ["Mg", 0.0313, 0.6031, 0.6591], ["O", 0.6302, 0.8113, 0.8588], ["O", 0.8516, 0.4705, 0.6318], ["Mg", 0.4812, 0.4574, 0.4474], ["Mg", 0.2444, 0.4894, 0.525], ["O", 0.4773, 0.6298, 0.746], ["Sr", 0.0482, 0.1687, 0.2721], ["O", 0.5054, 0.3556, 0.7319], ["Sr", 0.508, 0.1879, 0.2855], ["Sr", 0.9366, 0.8728, 0.6974], ["O", 0.8212, 0.1095, 0.4877], ["Mg", 0.1869, 0.2288, 0.5677], ["O", 0.0381, 0.7753, 0.6365], ["Sr", 0.1452, 0.6844, 0.4431], ["O", 0.6075, 0.3904, 0.4487], ["O", 0.0695, 0.3891, 0.4227], ["Sr", 0.3124, 0.6749, 0.7013], ["Sr", 0.4264, 0.1139, 0.7261], ["Mg", 0.1058, 0.9018, 0.5715], ["O", 0.6117, 0.0643, 0.2945], ["Sr", 0.042, 0.3409, 0.7268], ["Sr", 0.6566, 0.0486, 0.8696], ["O", 0.8482, 0.91, 0.6155], ["O", 0.7185, 0.316, 0.8903], ["Mg", 0.6051, 0.7025, 0.6922], ["O", 0.126, 0.0528, 0.5228], ["O", 0.2478, 0.4367, 0.3416], ["O", 0.906, 0.8896, 0.4426], ["Sr", 0.4678, 0.3948, 0.6424], ["O", 0.1864, 0.0312, 0.7052], ["Sr", 0.7372, 0.0516, 0.7503], ["Sr", 0.1979, 0.0163, 0.3529], ["Mg", 0.3073, 0.3049, 0.8438], ["Mg", 0.1652, 0.1772, 0.6695], ["Mg", 0.3018, 0.7596, 0.5806], ["Sr", 0.6005, 0.048, 0.5395], ["O", 0.3972, 0.5382, 0.4838], ["O", 0.1827, 0.2721, 0.8975], ["Mg", 0.8383, 0.5178, 0.8703], ["Sr", 0.5722, 0.6053, 0.9065], ["Sr", 0.2136, 0.7208, 0.905], ["O", 0.7919, 0.6594, 0.8848], ["O", 0.8035, 0.2478, 0.704], ["O", 0.3175, 0.9363, 0.2956], ["O", 0.0912, 0.3094, 0.5264], ["O", 0.068, 0.5739, 0.7243], ["Sr", 0.7678, 0.6548, 0.4802], ["O", 0.6552, 0.404, 0.3295], ["Mg", 0.7596, 0.1294, 0.3375], ["O", 0.3088, 0.3184, 0.4224], ["Sr", 0.512, 0.7675, 0.4634], ["O", 0.5777, 0.6204, 0.3997], ["O", 0.6373, 0.8916, 0.6804], ["O", 0.9326, 0.2659, 0.3096], ["Mg", 0.2189, 0.9147, 0.6585], ["O", 0.2743, 0.7966, 0.8239], ["O", 0.3665, 0.7893, 0.2177], ["Mg", 0.2738, 0.4854, 0.417], ["O", 0.3187, 0.5792, 0.8988], ["O", 0.7577, 0.2417, 0.3943], ["O", 0.8406, 0.3764, 0.5084], ["O", 0.793, 0.4959, 0.8007], ["O", 0.2072, 0.3472, 0.7938], ["Sr", 0.4139, 0.3747, 0.3439], ["O", 0.4135, 0.979, 0.9001], ["Mg", 0.6418, 0.825, 0.6068], ["O", 0.2788, 0.9216, 0.5886], ["Sr", 0.792, 0.6584, 0.6111], ["Sr", 0.4403, 0.9338, 0.3741], ["Mg", 0.0639, 0.903, 0.4734], ["Mg", 0.6247, 0.3024, 0.3901], ["O", 0.0718, 0.231, 0.6218], ["Sr", 0.5698, 0.3042, 0.8211], ["O", 0.7951, 0.8239, 0.329], ["Mg", 0.7529, 0.2637, 0.6374], ["Mg", 0.5148, 0.5753, 0.5545], ["Mg", 0.8712, 0.9548, 0.3827], ["O", 0.9805, 0.7614, 0.525], ["O", 0.1788, 0.5898, 0.6247], ["O", 0.5661, 0.6359, 0.626], ["O", 0.2667, 0.3883, 0.6883], ["Mg", 0.5221, 0.9634, 0.6518], ["O", 0.9187, 0.5516, 0.4097], ["Mg", 0.8891, 0.0943, 0.6409], ["O", 0.4388, 0.1602, 0.372], ["O", 0.3208, 0.679, 0.4014], ["Mg", 0.6145, 0.776, 0.3527], ["O", 0.9414, 0.6825, 0.2916], ["Sr", 0.9945, 0.5642, 0.556], ["Sr", 0.7597, 0.4409, 0.7183], ["O", 0.4854, 0.4621, 0.8386], ["O", 0.4726, 0.7649, 0.3145], ["Mg", 0.3782, 0.4262, 0.7491], ["O", 0.1426, 0.5836, 0.2899], ["Sr", 0.0787, 0.1892, 0.4555], ["Mg", 0.2993, 0.623, 0.3329], ["O", 0.0015, 0.9511, 0.2365], ["Sr", 0.0429, 0.6874, 0.7932], ["O", 0.3572, 0.8934, 0.6899], ["O", 0.284, 0.1741, 0.6165], ["O", 0.2196, 0.6485, 0.5221], ["Sr", 0.4121, 0.6822, 0.8212], ["Sr", 0.8704, 0.961, 0.5309], ["Mg", 0.8792, 0.8001, 0.2756], ["O", 0.7009, 0.964, 0.3838], ["O", 0.5186, 0.9922, 0.4567], ["Mg", 0.7055, 0.0836, 0.4354], ["O", 0.9371, 0.8505, 0.7909], ["Sr", 0.6965, 0.6412, 0.7921], ["Mg", 0.6556, 0.3616, 0.5156], ["O", 0.4941, 0.859, 0.5924], ["O", 0.7975, 0.1564, 0.5936], ["O", 0.5479, 0.0782, 0.7996], ["O", 0.0214, 0.55, 0.8681], ["O", 0.198, 0.9163, 0.4286], ["Mg", 0.202, 0.4255, 0.6258], ["O", 0.0364, 0.1163, 0.3605], ["Sr", 0.0385, 0.3444, 0.8577], ["Mg", 0.9032, 0.2531, 0.5358], ["Mg", 0.4681, 0.8934, 0.2723], ["O", 0.5084, 0.192, 0.5356], ["O", 0.3168, 0.1384, 0.8224], ["O", 0.8748, 0.1191, 0.8308], ["O", 0.9711, 0.1022, 0.709], ["Sr", 0.9065, 0.4643, 0.3233], ["Sr", 0.8691, 0.8962, 0.8661], ["O", 0.7445, 0.6514, 0.703], ["Sr", 0.1009, 0.0865, 0.7798], ["Mg", 0.3659, 0.9922, 0.832], ["O", 0.33, 0.4372, 0.5773], ["O", 0.2804, 0.1988, 0.2797], ["H", 0.2588, 0.1284, 0.2564], ["H", 0.1424, 0.5093, 0.2737], ["H", 0.3914, 0.727, 0.2048], ["H", 0.0004, 0.9446, 0.2021], ["H", 0.4182, 0.0404, 0.9246], ["H", 0.2798, 0.4891, 0.9119], ["H", 0.1854, 0.2319, 0.9273], ["H", 0.7016, 0.3086, 0.9243]]}, "structure_after_r2scan": {"lattice_angstrom": [[11.424, 0.0, 0.0], [-5.712, 9.894, 0.0], [0.0, 0.0, 27.853]], "sites_fractional": [["W", 0.1806, 0.7328, 0.0718], ["Se", 0.8479, 0.3997, 0.0111], ["Se", 0.8465, 0.3993, 0.1317], ["W", 0.3469, 0.0661, 0.0701], ["Se", 0.0136, 0.7317, 0.0107], ["Se", 0.0131, 0.7338, 0.1309], ["W", 0.1801, 0.2334, 0.0706], ["Se", 0.8466, 0.8994, 0.0102], ["Se", 0.8464, 0.8986, 0.1301], ["W", 0.3482, 0.5672, 0.0717], ["Se", 0.0127, 0.2336, 0.011], ["Se", 0.0135, 0.2318, 0.1313], ["W", 0.5137, 0.8992, 0.0716], ["Se", 0.1802, 0.5649, 0.0121], ["Se", 0.1805, 0.5661, 0.1317], ["W", 0.514, 0.3996, 0.0714], ["Se", 0.1802, 0.0668, 0.0102], ["Se", 0.1814, 0.0668, 0.13], ["W", 0.6802, 0.7321, 0.0705], ["Se", 0.3484, 0.4014, 0.0112], ["Se", 0.3468, 0.3991, 0.1313], ["W", 0.8469, 0.066, 0.0709], ["Se", 0.513, 0.7333, 0.0112], ["Se", 0.5154, 0.7339, 0.1315], ["W", 0.6809, 0.2333, 0.0712], ["Se", 0.3467, 0.8978, 0.0116], ["Se", 0.3478, 0.902, 0.131], ["W", 0.8472, 0.5654, 0.0712], ["Se", 0.5147, 0.2339, 0.0108], ["Se", 0.5128, 0.2316, 0.1309], ["W", 0.0138, 0.8998, 0.0702], ["Se", 0.6816, 0.5649, 0.0112], ["Se", 0.6806, 0.5666, 0.1312], ["W", 0.0129, 0.3992, 0.0717], ["Se", 0.68, 0.0661, 0.011], ["Se", 0.6807, 0.0661, 0.1313], ["Sr", 0.7772, 0.613, 0.362], ["O", 0.5421, 0.1423, 0.6439], ["Mg", 0.055, 0.2899, 0.3601], ["Sr", 0.1427, 0.7501, 0.2464], ["O", 0.6468, 0.499, 0.5434], ["Mg", 0.4028, 0.1024, 0.5924], ["O", 0.6315, 0.7596, 0.5325], ["Sr", 0.384, 0.1019, 0.4611], ["Mg", 0.8897, 0.37, 0.4372], ["Mg", 0.0259, 0.5929, 0.6602], ["O", 0.6225, 0.8016, 0.8588], ["O", 0.8458, 0.4587, 0.6329], ["Mg", 0.4744, 0.4384, 0.4453], ["Mg", 0.243, 0.4776, 0.5237], ["O", 0.4715, 0.6186, 0.7467], ["Sr", 0.0754, 0.1885, 0.2728], ["O", 0.5026, 0.3478, 0.7356], ["Sr", 0.5061, 0.1716, 0.2852], ["Sr", 0.9307, 0.8619, 0.6964], ["O", 0.8178, 0.0904, 0.4849], ["Mg", 0.1806, 0.2152, 0.566], ["O", 0.0319, 0.7634, 0.6372], ["Sr", 0.1451, 0.6669, 0.4413], ["O", 0.5953, 0.3648, 0.4481], ["O", 0.0678, 0.3833, 0.4197], ["Sr", 0.3103, 0.6667, 0.7009], ["Sr", 0.424, 0.1053, 0.7264], ["Mg", 0.1017, 0.8897, 0.5695], ["O", 0.6075, 0.0427, 0.2901], ["Sr", 0.0374, 0.3313, 0.7221], ["Sr", 0.6482, 0.0395, 0.868], ["O", 0.8419, 0.8965, 0.6132], ["O", 0.7153, 0.3091, 0.8918], ["Mg", 0.5995, 0.6893, 0.6923], ["O", 0.1192, 0.0366, 0.519], ["O", 0.2272, 0.4013, 0.3266], ["O", 0.8911, 0.8554, 0.4389], ["Sr", 0.4625, 0.38, 0.6427], ["O", 0.1826, 0.0229, 0.7051], ["Sr", 0.7373, 0.0408, 0.7491], ["Sr", 0.1953, 0.0057, 0.3512], ["Mg", 0.3003, 0.3012, 0.8457], ["Mg", 0.1602, 0.1646, 0.6678], ["Mg", 0.2948, 0.7453, 0.5804], ["Sr", 0.5923, 0.0176, 0.5377], ["O", 0.3926, 0.5256, 0.4803], ["O", 0.1848, 0.2867, 0.9012], ["Mg", 0.8349, 0.5135, 0.874], ["Sr", 0.5646, 0.603, 0.908], ["Sr", 0.2125, 0.7218, 0.9063], ["O", 0.7908, 0.6554, 0.8934], ["O", 0.7972, 0.238, 0.7049], ["O", 0.3139, 0.9183, 0.2923], ["O", 0.0868, 0.2973, 0.5241], ["O", 0.0626, 0.5635, 0.7258], ["Sr", 0.7825, 0.6165, 0.4739], ["O", 0.6522, 0.3873, 0.3281], ["Mg", 0.7556, 0.1105, 0.3335], ["O", 0.3005, 0.3099, 0.4173], ["Sr", 0.5237, 0.7529, 0.456], ["O", 0.5624, 0.5945, 0.392], ["O", 0.6306, 0.8778, 0.6818], ["O", 0.9272, 0.2543, 0.3071], ["Mg", 0.2139, 0.9045, 0.6582], ["O", 0.2709, 0.7918, 0.8267], ["O", 0.3596, 0.7664, 0.2098], ["Mg", 0.2716, 0.4741, 0.418], ["O", 0.3245, 0.5863, 0.906], ["O", 0.7559, 0.227, 0.3915], ["O", 0.8358, 0.3638, 0.5064], ["O", 0.7888, 0.4936, 0.8044], ["O", 0.2018, 0.3418, 0.7945], ["Sr", 0.4128, 0.3662, 0.3411], ["O", 0.4102, 0.9831, 0.903], ["Mg", 0.6324, 0.8097, 0.6063], ["O", 0.2721, 0.9073, 0.5882], ["Sr", 0.7875, 0.6436, 0.6106], ["Sr", 0.4314, 0.912, 0.3708], ["Mg", 0.0573, 0.8844, 0.4702], ["Mg", 0.6188, 0.2842, 0.3887], ["O", 0.0679, 0.2229, 0.6209], ["Sr", 0.5635, 0.3002, 0.8223], ["O", 0.7878, 0.8105, 0.3252], ["Mg", 0.7455, 0.2515, 0.6376], ["Mg", 0.5137, 0.5649, 0.5526], ["Mg", 0.8614, 0.9353, 0.3808], ["O", 0.9787, 0.7455, 0.5235], ["O", 0.1728, 0.5767, 0.6256], ["O", 0.5632, 0.6207, 0.6258], ["O", 0.265, 0.3752, 0.6873], ["Mg", 0.5171, 0.9531, 0.6537], ["O", 0.9077, 0.5405, 0.4108], ["Mg", 0.8847, 0.0811, 0.6373], ["O", 0.4352, 0.1398, 0.3702], ["O", 0.3173, 0.659, 0.3952], ["Mg", 0.6042, 0.7572, 0.3455], ["O", 0.9343, 0.6697, 0.2888], ["Sr", 0.9907, 0.546, 0.5569], ["Sr", 0.7573, 0.4318, 0.7206], ["O", 0.48, 0.459, 0.8421], ["O", 0.4613, 0.7361, 0.3047], ["Mg", 0.3715, 0.4163, 0.7487], ["O", 0.1322, 0.5615, 0.2859], ["Sr", 0.0758, 0.1753, 0.4541], ["Mg", 0.2909, 0.5954, 0.3272], ["O", 0.0201, 0.9558, 0.2396], ["Sr", 0.0383, 0.6804, 0.7941], ["O", 0.3508, 0.8835, 0.6914], ["O", 0.2773, 0.1596, 0.6143], ["O", 0.2133, 0.6332, 0.5218], ["Sr", 0.4025, 0.6687, 0.8217], ["Sr", 0.8574, 0.9301, 0.5264], ["Mg", 0.8863, 0.8, 0.2741], ["O", 0.688, 0.942, 0.3809], ["O", 0.5129, 0.9722, 0.4537], ["Mg", 0.7006, 0.068, 0.4326], ["O", 0.9312, 0.841, 0.7916], ["Sr", 0.6889, 0.6333, 0.7915], ["Mg", 0.6469, 0.3407, 0.5159], ["O", 0.4838, 0.845, 0.5962], ["O", 0.7892, 0.1446, 0.5924], ["O", 0.5403, 0.074, 0.8007], ["O", 0.0192, 0.5463, 0.8721], ["O", 0.1923, 0.8976, 0.4254], ["Mg", 0.203, 0.4169, 0.6247], ["O", 0.0269, 0.1005, 0.3608], ["Sr", 0.0286, 0.3366, 0.8553], ["Mg", 0.8958, 0.2355, 0.5335], ["Mg", 0.4604, 0.8755, 0.2671], ["O", 0.5058, 0.1679, 0.5348], ["O", 0.307, 0.1326, 0.8266], ["O", 0.8694, 0.106, 0.8331], ["O", 0.964, 0.0906, 0.7079], ["Sr", 0.8979, 0.4482, 0.3226], ["Sr", 0.8633, 0.8906, 0.8653], ["O", 0.7405, 0.6412, 0.7042], ["Sr", 0.0984, 0.0788, 0.7786], ["Mg", 0.3592, 0.9882, 0.8334], ["O", 0.3281, 0.4251, 0.5756], ["O", 0.2908, 0.1847, 0.277], ["H", 0.2554, 0.1057, 0.2566], ["H", 0.1142, 0.47, 0.2819], ["H", 0.3615, 0.6858, 0.219], ["H", 0.0238, 0.9579, 0.2052], ["H", 0.4149, 0.0568, 0.9213], ["H", 0.2746, 0.4899, 0.9123], ["H", 0.1772, 0.2308, 0.9281], ["H", 0.6894, 0.295, 0.9251]]}, "definitions": "The barrier for holes is the channel's valence edge less the insulator's, and that for electrons is the insulator's conduction edge less the channel's. By our own rule, the glass's valence edge passes over one filled level for every 20 anions, which in oxides usually puts it 0.2 to 0.7 eV under the highest, and with nitrogen can put it further. Its conduction edge passes over up to as many empty levels that are spread over fewer than ten atoms.", "run_times": ["r²SCAN and HSE06 on the channel in our DFT code, 2 runs (3 to 12 atoms): 24 to 45 s each on 16 vCPUs (AMD EPYC, Intel Xeon).", "melt, quench and vibrations of the glass with PET-MAD, 6 runs (116 atoms): 2,060 to 2,735 s each on 4 vCPUs (AMD EPYC).", "r²SCAN relaxation of the glass in our DFT code, 6 runs (116 atoms): 131 to 851 s each on 16 vCPUs (AMD EPYC).", "levels of the glass in our DFT code, once with HSE06 and twice with dielectric-dependent PBE0, 6 runs (116 atoms): 345 to 571 s each on 16 vCPUs (AMD EPYC, Intel Xeon).", "melt and quench of the film with PET-MAD, 16 runs (148 atoms): 2,002 to 3,001 s each on 4 vCPUs (AMD EPYC).", "relaxation of the sheet on the film with PET-MAD and D3, 16 runs (184 atoms): 338 to 1,171 s each on 4 vCPUs (AMD EPYC, Intel Xeon).", "r²SCAN+rVV10 relaxation of the stack in our DFT code, 16 runs (184 atoms): 111 to 440 s each on 16 vCPUs (AMD EPYC, Intel Xeon)."]}